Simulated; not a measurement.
{"formula": "Ag3I2Cl", "space_group": "P3m1", "property": "refractive index and optical absorption", "method": {"name": "r²SCAN+rVV10 by independent particles, moved to HSE06's gap, without excitons, local fields, phonons or spin–orbit coupling", "program": "dft", "known_error": "In our tests on 54 crystals with direct gaps over 1.2 eV, it missed the refractive index measured below the gap by 3% on average, while Abbe numbers were about a quarter too high, and absorption near the edge was often only half the measured."}, "notes": ["If p, d or f levels of I form a band edge, spin–orbit coupling mixes them, which can shrink the spread between polarisations.", "The onsets share the error of HSE06's gap. In our tests on 80 compounds of Cu or Ag, HSE06 missed the measured gap by 0.35 eV on average, and was usually too narrow.", "The remaining notes are on the crystal's structure and ground state.", "r²SCAN+rVV10 puts Cu's and Ag's filled d levels too high, so such a compound's gap is typically 1 to 2 eV too narrow, and can close.", "With spin–orbit coupling a gap in r²SCAN+rVV10 is usually too narrow, so it needn't be nearer the real one than the gap without."], "caution": "Some of these results are doubtful; see the notes after them.", "values": {"refractive_index_at_long_wavelengths": 2.08, "electronic_permittivity": 4.35, "refractive_index_at_589_nm": 2.23, "refractive_index_at_589_nm_by_polarisation": {"across c": 2.24, "along c": 2.22}, "birefringence_at_long_wavelengths": 0.011, "birefringence_at_589_nm": 0.016, "abbe_number": null, "onset_of_direct_absorption_at_1_per_μm_eV": 2.21, "onset_above_band_gap_eV": 0.05, "onset_of_direct_absorption_at_10_per_μm_eV": 3.98, "direct_absorption_at_589_nm_per_μm": 0, "efficiency_of_an_ideal_solar_cell_0.5_μm_thick_by_direct_absorption_percent": 17.1}, "structure": {"cell": {"a": 4.496, "c": 10.816}, "sites": [["Ag", "1a", 0, 0, 0], ["Ag", "1b", "1/3", "2/3", 0.3615], ["Ag", "1c", "2/3", "1/3", 0.6462], ["I", "1a", 0, 0, 0.741], ["I", "1b", "1/3", "2/3", 0.0991], ["Cl", "1c", "2/3", "1/3", 0.4083]], "relaxed_in": "r²SCAN+rVV10", "starting_structure": "a calculated one from the Alexandria database"}, "ground_state": {"method": "r²SCAN+rVV10", "program": "dft", "energy_above_hull_meV_per_atom": 59, "magnetic_order": "none"}, "notes_on_the_results": {"notes": ["Every transition is moved up by 0.81 eV, which makes the least direct gap 2.16 eV, as in HSE06. That is also its band gap.", "The transition across r²SCAN+rVV10's least direct gap, at Γ, is allowed: its Kane energy 2|p|²/m is 1.72 eV, as a mean over polarisations (2.6 across c and 0.00 along c). That is summed over the 2 transitions within about 0.03 eV of the lowest.", "Some polarisation reaches 1 per μm at 2.18 eV, and at 2.47 eV all of them do, a spread of 0.29 eV. By axis, it is first reached at 2.18 eV across c and 2.47 eV along c.", "Up to 9 eV, the mean ε₂, smoothed by 0.1 eV, has peaks of 6.3 at 7.3 eV and 6.5 at 8.5 eV.", "The mean index rises by 0.0952 from 656 to 486 nm, for an Abbe number of 13.0, which doesn't count, since the crystal absorbs at or near those wavelengths.", "Sunlight (AM1.5G) offers 11.4 mA/cm² above the band gap of 2.16 eV, of which a film 500 nm thick on a mirror, with no reflection at its front, absorbs 10.0. With only the radiative loss of a perfect absorber with that gap, a film's efficiency would be 17.1%.", "Spin–orbit coupling, which is left out, narrows the least direct gap by 0.28 eV, and may move the onsets by as much. The absorption at 589 nm could then be much stronger.", "The remaining notes are on the crystal's structure and ground state.", "Another structure of this formula, one from Alexandria in space group Imm2, lies 10 meV per atom below the crystal."]}, "run_times": {"this_property": ["HSE06 single point (6 atoms, 72 k-points): 17 s on 16 vCPUs (Intel Xeon).", "r²SCAN+rVV10 single point with independent-particle optics (6 atoms, 144 k-points, 83 bands, k·p interpolation between the k-points): 31 s on 4 vCPUs (AMD EPYC).", "r²SCAN+rVV10 single point with independent-particle optics (6 atoms, 144 k-points, 1 k-point for the optics, 11 empty bands): 32 s on 4 vCPUs (Intel Xeon).", "Together these used 8.7 vCPU-minutes."]}}